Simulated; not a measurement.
{"formula": "Ba5Au2O8", "space_group": "I4/mmm", "property": "band gap", "method": {"name": "HSE06, without phonons or spin–orbit coupling, but for the values that name the coupling", "program": "dft", "known_error": "In our one test on a compound with trivalent Cu, Ag or Au, the mixed-valent AgO, HSE06's gap was a few tenths of an eV narrower than the measured one, though it often overstates other metals' gaps between d levels."}, "notes": ["If this gap lies between the filled and the empty d levels of Au, excitations within that shell can absorb light far below it.", "The change that spin–orbit coupling makes to the gap is from HSE06 made self-consistent with it.", "Coordinates of k are in the reciprocal axes of the conventional cell."], "structure": {"cell": {"a": 8.662, "c": 7.01}, "sites": [["Ba", "2a", 0, 0, 0], ["Ba", "8h", 0.2775, 0.2775, 0], ["Au", "4d", 0, 0.5, 0.25], ["O", "16n", 0, 0.2647, 0.2352]], "relaxed_in": "r²SCAN", "starting_structure": "a calculated one, made by putting other elements into a structure from the Materials Project or the Crystallography Open Database and relaxing it with the learned potential PET-OMat"}, "values": {"band_gap_eV": 2.85, "gap_type": "direct", "valence_top_at": "zone-boundary point k = (1, 0, 0)", "conduction_bottom_at": "zone-boundary point k = (1, 0, 0)", "least_direct_gap_eV": 2.85, "band_gap_with_spin_orbit_eV": 2.86, "least_direct_gap_with_spin_orbit_eV": 2.86}, "ground_state": {"method": "r²SCAN", "program": "dft", "energy_above_hull_meV_per_atom": 0, "band_gap_eV": 1.67, "band_gap_with_spin_orbit_eV": 1.67, "magnetic_order": "none"}, "notes_on_the_results": {"notes": ["In hindsight, the test on AgO probably shows no error of HSE06's."]}, "run_times": {"this_property": ["HSE06 single point with band energies, 2 runs (15 atoms): 16 s (3×3×3 k-mesh, bands at 1 k-point) and 22 s (45 k-points, bands at 4 k-points) on 16 vCPUs (AMD EPYC).", "HSE06+SOC single point with band energies (15 atoms, 3×3×3 k-mesh, bands at 1 k-point): 84 s on 32 vCPUs (AMD EPYC).", "Together these used 55 vCPU-minutes."]}}